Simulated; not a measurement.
{"formula": "Pd2ZrSn", "space_group": "P6_3/mmc", "property": "Bader charges", "method": {"name": "r²SCAN, with Bader's analysis of the density", "program": "our DFT code", "known_error": "In our tests on over 100 crystals, our DFT code's and VASP's mean charges of an element differed by 0.01 e in the median, and by about 0.3 e at most, in perchlorates, where our DFT code's match a calculation with all the electrons."}, "notes": ["A Bader charge is not an oxidation state: in a salt it's usually smaller, and in an alloy it also counts how the atoms share the space.", "Our own script averages the atoms' charges, and gives any maximum of the density on a bond between two like atoms of a non-metal or metalloid to those atoms.", "Electrons between the atoms, as in an electride, count as an atom's unless the density has a maximum there.", "The values leave out spin–orbit coupling."], "caution": "The crystal's structure or ground state is in some doubt; see the notes after the results.", "values": {"mean_charges_e": {"Pd": -1.0, "Zr": 1.74, "Sn": 0.26}, "mean_basin_volumes_Å3": {"Pd": 19.7, "Zr": 14.6, "Sn": 20.1}}, "structure": {"cell": {"a": 4.48, "c": 8.543}, "sites": [["Pd", "4f", "1/3", "2/3", 0.589], ["Zr", "2c", "1/3", "2/3", 0.25], ["Sn", "2a", 0, 0, 0]], "relaxed_in": "r²SCAN", "starting_structure": "a calculated one from the Alexandria database"}, "ground_state": {"method": "r²SCAN", "program": "our DFT code", "energy_above_hull_meV_per_atom": 73, "magnetic_order": "none"}, "notes_on_the_results": {"notes": ["The remaining notes are on the crystal's structure and ground state.", "Another structure of this formula, one from the Materials Project in space group Fm-3m, lies 25 meV per atom below the crystal."]}, "run_times": {"this_property": ["Our DFT code, r²SCAN single point with Bader charges (8 atoms, 726 k-points): 31 s on 4 vCPUs (Intel Xeon)."]}}